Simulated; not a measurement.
{"formula": "Mg2SnSiP4", "space_group": "I-4", "property": "point defect", "of": {"defect": "Li on Mg's site", "site": ["Mg", "2c", 0, 0.5, 0.25]}, "method": {"name": "DD-RSH-CAM supercell at one k-point, with the atoms held where r²SCAN left them after a search in PBEsol, and corrected for its size", "program": "VASP 6.6.1, with our DFT code for the band gap and the permittivities, and pydefect 0.10.1 for the correction", "known_error": "Four deep acceptors' levels were 0.4 to 1.2 eV deeper than measured."}, "notes": ["VASP then ran DD-RSH-CAM on three of the defect's structures and on the perfect cell, with the atoms held. Those are the states that were stable in r²SCAN or might become so, and the hybrid hasn't tested any other charge. The valence-band top is the perfect cell's highest level, moved by r²SCAN's step from its k-point to the true top, and the gap of 2.5 eV is DD-RSH-CAM's by our DFT code. These values leave out spin–orbit coupling, which hardly changes the ground state's gap. DD-RSH-CAM's share of exact exchange falls from 100% at short range to 12% at long range, which is the inverse of the crystal's electronic permittivity, and is half way between at 0.4 Å.", "The remaining notes are on the crystal's structure and ground state.", "The gap in r²SCAN is typically 20 to 30% too narrow, by our tests."], "caution": "Some of these results are doubtful; see the notes after them.", "structure": {"cell": {"a": 5.8, "c": 10.888}, "sites": [["Mg", "2a", 0, 0, 0], ["Mg", "2c", 0, 0.5, 0.25], ["Sn", "2b", 0, 0, 0.5], ["Si", "2d", 0, 0.5, 0.75], ["P", "8g", 0.2287, 0.273, 0.8661]], "relaxed_in": "r²SCAN", "starting_structure": "a calculated one from the Open Quantum Materials Database"}, "values": {"stable_charges": null, "transition_levels": null}, "ground_state": {"method": "r²SCAN", "program": "our DFT code", "energy_above_hull_meV_per_atom": 4, "magnetic_order": "none"}, "notes_on_the_results": {"notes": ["Charges from +3 to −1 were calculated, in a supercell of 48 atoms whose images lie 10.7 Å apart. There, at one mean-value k-point, away from Γ, VASP relaxed 15 defect structures with PBEsol, and then, with r²SCAN, the best at each charge that the defect held. A relaxation stops, often at its first step in the second functional, once it is predicted to gain under 4 meV more in the first or 8 meV in the second, and that gain is counted. One that runs out of steps may have up to 50 meV left. The size correction (after Kumagai and Oba) uses a static permittivity of 10.3 to 10.9 by axis. Of two sites it is on the one that is lowest at a charge of −1, by 0.08 eV in PBEsol. Its other charges were started only there, and on another site its levels may differ.", "Its levels in DD-RSH-CAM aren't settled, since at a charge of 0 a carrier has a wide orbital, which in so small a cell gains up to 0.2 eV too much by exchange with itself.", "Counting from the valence-band top, the study from r²SCAN's energies, in HSE06's gap of 2.3 eV, has (0/−1) at 0.51 eV. That puts (0/−1) 1.83 eV below HSE06's conduction-band bottom. That study's energy at a charge of 0 isn't plain r²SCAN's, whose self-interaction tends to spread a carrier. The trapped hole's energy is taken from its orbital, as calculated in the same structure without that carrier.", "These further numbers aren't settled. By DD-RSH-CAM's own states, at 0 and −1, (0/−1) lies 0.52 eV above the valence-band top. The energy of so spread a hole depends on the cell. At its one k-point, the perfect crystal's highest filled level lies 0.18 eV below the valence-band top, and the hole gains up to 0.22 eV by exchange with itself."]}, "run_times": {"this_property": ["Our DFT code, r²SCAN DFPT permittivity and Born charges with their ground state (8 atoms, 75 k-points, further k-points of its own for the field's response): 15 s on 16 vCPUs (AMD EPYC).", "Our DFT code, RPA@r²SCAN dielectric matrix at one q-point with its ground state (8 atoms, 4 k-points, 764 empty bands, 150 eV screening cutoff): 22 s on 16 vCPUs (Intel Xeon).", "Our DFT code, DD-RSH-CAM single point (8 atoms, 4×4×4 k-mesh): 22 s on 16 vCPUs (AMD EPYC).", "Our DFT code, DD-RSH-CAM's screened stand-in single point with band energies (8 atoms, 4×4×4 k-mesh, bands at 2 k-points): 26 s on 16 vCPUs (AMD EPYC).", "Our DFT code, r²SCAN single point (8 atoms, 4×4×4 k-mesh): 6 s on 4 vCPUs (AMD EPYC).", "Our DFT code, HSE06 single point with band energies (8 atoms, 4×4×4 k-mesh, bands at 2 k-points): 41 s on 16 vCPUs (AMD EPYC).", "Our DFT code, r²SCAN single point with band energies (8 atoms, 5×5×5 k-mesh, bands at 4 k-points): 9 s on 4 vCPUs (AMD EPYC).", "Our DFT code, r²SCAN DFPT Γ-point phonons, permittivity and Born charges with their ground state (8 atoms, 75 k-points, further k-points of its own for the field's response): 23 s on 16 vCPUs (AMD EPYC).", "pydefect, finite-size charge corrections, 20 runs: 2 to 4 s each on 4 vCPUs (AMD EPYC), summing to 46 s.", "Its runs, timed or not, include those on the perfect crystal, and the semilocal search for the defect's structures."]}}